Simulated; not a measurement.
{"material": "amorphous Si₀.₆B₀.₄O₀.₇₂N₀.₇₂ on Ge", "family": "amorphous insulators on silicon, germanium and other cubic channels", "design": {"channel": "Ge", "host": "Si", "guest": "B", "share": 0.4, "nitrogen": 0.5}, "what": "one cell of amorphous Si₀.₆B₀.₄O₀.₇₂N₀.₇₂", "formula": "B22N40O39Si33", "method": "Quenched from the melt with the learned potential PET-MAD, which also gave the vibrations, and relaxed with its cell in r²SCAN (our DFT code). The gap with vibrations is from one snapshot, so its difference from the gap at rest is noisy. A gap is at Γ. It passes over one filled level for every 20 anions, and up to as many empty ones that are spread over fewer than ten atoms. The optical permittivity is from r²SCAN in VASP.", "check_against_measurements": {"summary": "This method failed its check, against internal photoemission from one group on 12 channels and photoemission from seven groups on silicon. Between channels, a change in the insulator's conduction edge over the channel's valence edge was 0.68 eV off (root mean square), where 0.5 was allowed and predicting no change gives 0.70. A change of insulator was 0.69 eV off for electrons, against 0.64, and 0.87 for holes, against 0.92. Without silica, both were about twice as far off as predicting no change. Against internal photoemission, the conduction edges of insulators other than silica lay 0.5 eV too low on silicon, on average, and 0.5 eV too high on germanium. Barriers for holes were 0.7 eV too high on average, and Al₂O₃'s and HfO₂'s on silicon 0.9 to 2.3 eV too high. Nine of the alloy channels weren't compared, SiGe among them. The channel's gap, which the barrier for electrons subtracts, is unchecked, as are the density, the permittivity and the bonds.", "properties": {}}, "caveats": ["By our own rule, a cell is partly crystallised if its cations' strongest Bragg peak is over half a perfect crystal's. Glassy ones have 0.15 to 0.4 of it, and some lie between.", "The hybrid's gaps of these glasses can miss those of real films by about 2 eV either way. Silica's is 9.9 eV against a measured 8.9 (Afanas'ev and Stesmans, 2000)."], "quench_ps": 13.8, "partly_crystallised": false, "density_g_cm3": 2.32, "optical_permittivity_zz": 2.761, "gap_ev": {"r2scan": 4.392, "hse06": 5.326, "dielectric_dependent_pbe0": 7.093, "dielectric_dependent_pbe0_with_vibrations": 6.642}, "cations": {"B": {"anions_around": 2.909, "median_bond_angstrom": 1.41}, "Si": {"anions_around": 4.0, "median_bond_angstrom": 1.703}}, "largest_force_left_ev_angstrom": 0.043, "structure_from_learned_potential": {"lattice_angstrom": [[11.893, 0.0, 0.0], [0.0, 11.893, 0.0], [0.0, 0.0, 11.893]], "sites_fractional": [["B", 0.5834, 0.0689, 0.3818], ["O", 0.1172, 0.5666, 0.3175], ["O", 0.309, 0.817, 0.7633], ["Si", 0.7202, 0.0235, 0.6365], ["N", 0.6715, 0.5666, 0.6578], ["N", 0.2964, 1.0, 0.3605], ["N", 0.3963, 0.9984, 0.6538], ["O", 0.3114, 0.7234, 0.9399], ["B", 0.7102, 0.4864, 0.7225], ["B", 0.129, 0.3341, 0.4287], ["N", 0.4885, 0.0343, 0.4474], ["O", 0.6824, 0.7477, 0.7826], ["O", 0.6384, 0.168, 0.411], ["N", 0.9978, 0.4227, 0.8318], ["B", 0.1861, 0.14, 0.7313], ["N", 0.3092, 0.6053, 0.154], ["O", 0.8566, 0.849, 0.8827], ["B", 0.6754, 0.0377, 0.1959], ["Si", 0.8705, 0.365, 0.8728], ["O", 0.6722, 0.7891, 0.3562], ["N", 0.4873, 0.7101, 0.2601], ["O", 0.3545, 0.3738, 0.2044], ["B", 0.0009, 0.71, 0.7173], ["B", 0.3724, 0.4638, 0.6723], ["Si", 0.1212, 0.6914, 0.2578], ["B", 0.0793, 0.6422, 0.0326], ["Si", 0.6048, 0.6718, 0.3374], ["B", 0.0944, 0.5646, 0.6413], ["N", 0.8579, 0.9006, 0.4336], ["O", 0.4485, 0.1336, 0.9294], ["Si", 0.2848, 0.6097, 0.0064], ["O", 0.4092, 0.5389, 0.5946], ["B", 0.6502, 0.622, 0.5483], ["O", 0.099, 0.7075, 0.1257], ["Si", 0.0468, 0.555, 0.8723], ["N", 0.1539, 0.5671, 0.9761], ["Si", 0.4404, 0.3101, 0.2945], ["O", 0.3388, 0.3607, 0.6349], ["N", 0.5699, 0.6007, 0.4614], ["B", 0.8612, 0.9384, 0.8128], ["Si", 0.3872, 0.0314, 0.9981], ["O", 0.1067, 0.4467, 0.6319], ["Si", 0.5223, 0.0009, 0.5793], ["B", 0.7877, 0.3383, 0.6679], ["Si", 0.9096, 0.0305, 0.4838], ["Si", 0.2874, 0.089, 0.2441], ["O", 0.3713, 0.4942, 0.7834], ["N", 0.0239, 0.3202, 0.4204], ["O", 0.6174, 0.0085, 0.2929], ["N", 0.7646, 0.4028, 0.774], ["O", 0.4773, 0.808, 0.8702], ["Si", 0.8692, 0.6638, 0.0619], ["Si", 0.3453, 0.3054, 0.5099], ["N", 0.383, 0.1771, 0.3109], ["N", 0.6502, 0.9252, 0.5567], ["N", 0.7595, 0.632, 0.9717], ["N", 0.8082, 0.1015, 0.551], ["O", 0.9593, 0.1014, 0.3762], ["N", 0.8757, 0.2247, 0.8587], ["N", 0.6864, 0.5777, 0.2666], ["O", 0.8394, 0.791, 0.1067], ["B", 0.3694, 0.4357, 0.8838], ["Si", 0.4107, 0.2161, 0.8255], ["O", 0.3618, 0.3231, 0.8906], ["O", 0.5222, 0.2605, 0.7542], ["N", 0.9777, 0.6434, 0.9716], ["N", 0.6921, 0.2791, 0.6232], ["Si", 0.3475, 0.6729, 0.2794], ["N", 0.002, 0.7301, 0.336], ["Si", 0.0545, 0.9515, 0.6855], ["Si", 0.9546, 0.8605, 0.3335], ["Si", 0.0199, 0.6041, 0.4129], ["O", 0.012, 0.0099, 0.5692], ["Si", 0.9701, 0.147, 0.8011], ["Si", 0.7266, 0.8372, 0.4713], ["N", 0.2402, 0.7686, 0.2978], ["O", 0.3116, 0.9789, 0.8969], ["B", 0.6233, 0.2352, 0.1872], ["O", 0.7969, 0.3104, 0.4282], ["N", 0.1771, 0.0172, 0.7203], ["N", 0.8891, 0.6872, 0.7251], ["O", 0.2355, 0.3448, 0.4358], ["O", 0.0883, 0.9313, 0.3683], ["N", 0.6012, 0.098, 0.6592], ["N", 0.0821, 0.2137, 0.7337], ["N", 0.5706, 0.331, 0.2258], ["Si", 0.7313, 0.2143, 0.4975], ["N", 0.673, 0.8435, 0.9941], ["B", 0.3807, 0.0915, 0.4173], ["Si", 0.8234, 0.5247, 0.2752], ["B", 0.7451, 0.5114, 0.994], ["Si", 0.7458, 0.7611, 0.9014], ["O", 0.1456, 0.1096, 0.2339], ["Si", 0.908, 0.3783, 0.4689], ["N", 0.0869, 0.6372, 0.5399], ["O", 0.508, 0.5301, 0.1662], ["O", 0.8937, 0.5905, 0.1758], ["B", 0.3497, 0.1116, 0.6324], ["Si", 0.2217, 0.8815, 0.3893], ["N", 0.371, 0.4962, 0.9871], ["B", 0.3662, 0.7795, 0.8564], ["O", 0.7409, 0.9521, 0.1565], ["N", 0.9654, 0.0042, 0.7917], ["N", 0.7297, 0.715, 0.5476], ["B", 0.7497, 0.8643, 0.088], ["O", 0.7703, 0.9677, 0.7488], ["N", 0.9015, 0.516, 0.4034], ["O", 0.7788, 0.407, 0.2207], ["B", 0.6019, 0.2156, 0.6842], ["Si", 0.4475, 0.5206, 0.4641], ["O", 0.6552, 0.4697, 0.0495], ["N", 0.0585, 0.8089, 0.6626], ["B", 0.1171, 0.7603, 0.5684], ["O", 0.1978, 0.8235, 0.5119], ["O", 0.4716, 0.9353, 0.0479], ["Si", 0.6475, 0.4556, 0.1879], ["N", 0.6679, 0.1451, 0.1484], ["O", 0.3566, 0.5819, 0.3819], ["O", 0.9627, 0.9476, 0.2237], ["Si", 0.0273, 0.3584, 0.7034], ["O", 0.3178, 0.069, 0.1109], ["Si", 0.0434, 0.0413, 0.2876], ["Si", 0.3042, 0.9544, 0.7591], ["N", 0.3069, 0.1683, 0.7365], ["Si", 0.3822, 0.4811, 0.1283], ["O", 0.8329, 0.4361, 0.9807], ["B", 0.5048, 0.6531, 0.1536], ["N", 0.0829, 0.6184, 0.7481], ["N", 0.446, 0.3756, 0.4289], ["N", 0.9011, 0.3552, 0.6179], ["O", 0.5146, 0.7021, 0.0543], ["Si", 0.7613, 0.6914, 0.6851], ["N", 0.3446, 0.1626, 0.5239], ["Si", 0.533, 0.8263, 0.9944]]}, "structure_after_r2scan": {"lattice_angstrom": [[12.192, -0.234, -0.007], [-0.234, 11.773, 0.117], [-0.007, 0.117, 11.721]], "sites_fractional": [["B", 0.5819, 0.0648, 0.3793], ["O", 0.1111, 0.5679, 0.3181], ["O", 0.3037, 0.8174, 0.7626], ["Si", 0.7243, 0.0195, 0.6355], ["N", 0.6735, 0.5541, 0.6539], ["N", 0.3009, 0.999, 0.3629], ["N", 0.4017, 0.0035, 0.6635], ["O", 0.3131, 0.7255, 0.9435], ["B", 0.7091, 0.4724, 0.7207], ["B", 0.1289, 0.3357, 0.421], ["N", 0.4898, 0.0358, 0.4519], ["O", 0.6827, 0.7376, 0.7791], ["O", 0.6459, 0.1613, 0.4062], ["N", 0.9948, 0.4212, 0.839], ["B", 0.189, 0.1432, 0.735], ["N", 0.3094, 0.6039, 0.1566], ["O", 0.8558, 0.8422, 0.8821], ["B", 0.6661, 0.038, 0.1904], ["Si", 0.8691, 0.3602, 0.8777], ["O", 0.6733, 0.7926, 0.3524], ["N", 0.4866, 0.7103, 0.2575], ["O", 0.3563, 0.3691, 0.2021], ["B", 0.9954, 0.7091, 0.7181], ["B", 0.3567, 0.4625, 0.6699], ["Si", 0.1226, 0.6955, 0.2598], ["B", 0.0778, 0.6464, 0.036], ["Si", 0.6026, 0.675, 0.3343], ["B", 0.092, 0.5671, 0.6457], ["N", 0.861, 0.9015, 0.4329], ["O", 0.4558, 0.1299, 0.925], ["Si", 0.2778, 0.6095, 0.0088], ["O", 0.4111, 0.5378, 0.5996], ["B", 0.6493, 0.6179, 0.5464], ["O", 0.105, 0.7148, 0.1257], ["Si", 0.0422, 0.5562, 0.8782], ["N", 0.1476, 0.57, 0.9804], ["Si", 0.4416, 0.3118, 0.2947], ["O", 0.3171, 0.363, 0.6257], ["N", 0.5667, 0.6026, 0.4608], ["B", 0.8648, 0.9343, 0.8127], ["Si", 0.3921, 0.0287, 0.9983], ["O", 0.1081, 0.45, 0.6395], ["Si", 0.5254, 0.999, 0.585], ["B", 0.7937, 0.3334, 0.6674], ["Si", 0.9143, 0.0341, 0.4829], ["Si", 0.2946, 0.0885, 0.2446], ["O", 0.3444, 0.4905, 0.7817], ["N", 0.0258, 0.3389, 0.4191], ["O", 0.6064, 0.0042, 0.2873], ["N", 0.7676, 0.3939, 0.7749], ["O", 0.4744, 0.8114, 0.8621], ["Si", 0.8684, 0.6708, 0.0622], ["Si", 0.338, 0.3031, 0.5045], ["N", 0.3894, 0.1763, 0.3117], ["N", 0.6508, 0.9232, 0.5545], ["N", 0.7622, 0.63, 0.973], ["N", 0.8124, 0.0998, 0.5477], ["O", 0.9724, 0.1061, 0.3754], ["N", 0.88, 0.2193, 0.862], ["N", 0.6823, 0.581, 0.2658], ["O", 0.834, 0.798, 0.1032], ["B", 0.363, 0.4351, 0.8839], ["Si", 0.4186, 0.2166, 0.8226], ["O", 0.3872, 0.325, 0.8934], ["O", 0.5241, 0.2575, 0.7402], ["N", 0.9772, 0.6458, 0.9768], ["N", 0.6987, 0.2768, 0.6179], ["Si", 0.3477, 0.6759, 0.2805], ["N", 0.0063, 0.7338, 0.3368], ["Si", 0.0552, 0.9534, 0.6876], ["Si", 0.9583, 0.8628, 0.3352], ["Si", 0.0175, 0.6054, 0.4141], ["O", 0.0132, 0.0157, 0.5713], ["Si", 0.9739, 0.1451, 0.8069], ["Si", 0.7275, 0.8378, 0.4698], ["N", 0.2424, 0.7698, 0.3003], ["O", 0.3099, 0.9763, 0.902], ["B", 0.6168, 0.237, 0.1862], ["O", 0.8059, 0.307, 0.4239], ["N", 0.1782, 0.019, 0.722], ["N", 0.8863, 0.6815, 0.7245], ["O", 0.2329, 0.3263, 0.42], ["O", 0.0939, 0.9333, 0.3703], ["N", 0.6111, 0.0926, 0.6636], ["N", 0.0863, 0.2154, 0.7415], ["N", 0.5692, 0.3323, 0.2284], ["Si", 0.7369, 0.21, 0.493], ["N", 0.6718, 0.8439, 0.9869], ["B", 0.385, 0.0911, 0.4204], ["Si", 0.8172, 0.5309, 0.2791], ["B", 0.745, 0.5077, 0.9948], ["Si", 0.7425, 0.7568, 0.8999], ["O", 0.1571, 0.1121, 0.2325], ["Si", 0.9102, 0.3814, 0.4704], ["N", 0.0838, 0.6394, 0.542], ["O", 0.5052, 0.5307, 0.1624], ["O", 0.8892, 0.6011, 0.1813], ["B", 0.3539, 0.1133, 0.6359], ["Si", 0.223, 0.8816, 0.3924], ["N", 0.3572, 0.4954, 0.9867], ["B", 0.3642, 0.781, 0.8543], ["O", 0.7342, 0.9571, 0.1512], ["N", 0.9687, 0.0014, 0.7958], ["N", 0.7297, 0.7119, 0.5451], ["B", 0.7457, 0.8688, 0.083], ["O", 0.7778, 0.9634, 0.7466], ["N", 0.8965, 0.5204, 0.4067], ["O", 0.7731, 0.4127, 0.2227], ["B", 0.6083, 0.212, 0.6809], ["Si", 0.445, 0.5233, 0.4662], ["O", 0.6528, 0.4659, 0.0477], ["N", 0.0533, 0.8108, 0.6623], ["B", 0.1141, 0.7626, 0.5712], ["O", 0.1987, 0.8264, 0.5185], ["O", 0.4753, 0.9333, 0.045], ["Si", 0.6455, 0.4575, 0.1881], ["N", 0.6554, 0.1474, 0.1438], ["O", 0.3536, 0.5869, 0.3887], ["O", 0.9703, 0.9523, 0.2233], ["Si", 0.0279, 0.3583, 0.7098], ["O", 0.3263, 0.0661, 0.1116], ["Si", 0.0534, 0.0451, 0.2881], ["Si", 0.3021, 0.9564, 0.7622], ["N", 0.3093, 0.1703, 0.7391], ["Si", 0.38, 0.482, 0.128], ["O", 0.8278, 0.4317, 0.9837], ["B", 0.5025, 0.6543, 0.1505], ["N", 0.076, 0.6215, 0.7514], ["N", 0.4401, 0.379, 0.4282], ["N", 0.9059, 0.3516, 0.6205], ["O", 0.5132, 0.7022, 0.0481], ["Si", 0.762, 0.6828, 0.6832], ["N", 0.3468, 0.1608, 0.5248], ["Si", 0.5339, 0.8279, 0.9865]]}, "run_times": ["r²SCAN and HSE06 on the channel's crystal in our DFT code (8 atoms): 44 s on 16 vCPUs (Intel Xeon).", "melt, quench and vibrations of the glass with PET-MAD, 6 runs (134 atoms): 2,565 to 3,136 s each on 4 vCPUs (AMD EPYC).", "r²SCAN relaxation of the glass in our DFT code, 6 runs (134 atoms): 119 to 272 s each on 16 vCPUs (AMD EPYC).", "levels of the glass in our DFT code, once with HSE06 and twice with dielectric-dependent PBE0, 6 runs (134 atoms): 158 to 208 s each on 16 vCPUs (AMD EPYC).", "melt and quench of the insulator on the channel with PET-MAD, 10 runs (264 atoms): 632 to 1,518 s each on 16 vCPUs (AMD EPYC, Intel Xeon).", "r²SCAN relaxation of the stack in our DFT code, 10 runs (264 atoms): 298 to 759 s each on 16 vCPUs (AMD EPYC, Intel Xeon)."]}